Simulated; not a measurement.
{"formula": "KBaTaO4", "space_group": "I4mm", "property": "relaxed structure and formation energy", "method": {"name": "r²SCAN", "program": "dft", "known_error": "On oxides and halides in our tests, it missed measured formation enthalpies by 0.07 eV per atom and volumes by 1% on average. Its competing phases and elements may have used any of our builds. Put on one zero, their energies agreed within 0.13 meV per atom in nine of ten, but about one magnetic run in fifty ended in another state."}, "notes": ["A learned potential took the relaxation's first steps, and DFT finished it. No distortion of lower symmetry was looked for, except any that an order of spins or orbitals brings, so the crystal may be unstable against one.", "The values with spin–orbit coupling rest on a further run, with no atom moved. All the others leave it out.", "The hull is built from a list of measured and predicted phases of these elements, in the same method. Most of those were relaxed by a learned potential and then loosely by DFT, which in a few left the potential's cell as it was.", "In our tests the cohesive energies of 22 transition metals missed by 0.4 eV per atom on average, and a compound carries its elements' errors in proportion.", "A label such as O1 counts that element's sites, in the structure's order.", "The formation energy is relative to bcc K, bcc Ba, bcc Ta and O₂ molecules.", "Our list of phases has no other structure of this formula, so none was compared.", "The gap in r²SCAN is typically 20 to 30% too narrow, by our tests."], "values": {"formation_energy_eV_per_atom": -2.98, "energy_above_hull_meV_per_atom": 0, "cohesive_energy_eV_per_atom": 6.15, "band_gap_eV": 2.54, "gap_is_direct": false, "least_direct_gap_eV": 2.85, "density_g_per_cm3": 6.42, "volume_Å3_per_atom": 15.56, "magnetic_order": "none", "formation_energy_with_spin_orbit_eV_per_atom": -2.978, "band_gap_with_spin_orbit_eV": 2.53, "least_direct_gap_with_spin_orbit_eV": 2.8, "dimensions_of_bonding": 3, "is_polar": true, "nearest_neighbours_Å": {"Ta–O": 1.91, "Ba–O": 2.68, "K–O": 2.75}, "neighbours": {"K": "9 O (1 at 2.75, 4 at 2.84 and 4 at 2.88 Å)", "Ba": "9 O (1 at 2.68, 4 at 2.84 and 4 at 2.87 Å)", "Ta": "6 O (1 at 1.91, 4 at 2.01 and 1 at 2.04 Å) [TaO₆ octahedron, angles 87 to 93°]", "O1": "1 Ta at 1.91 Å, 1 Ba at 2.68 Å and 4 K at 2.84 Å", "O2": "1 Ta at 2.04 Å, 1 K at 2.75 Å and 4 Ba at 2.84 Å", "O3": "2 Ta at 2.01 Å (174° apart), 2 Ba at 2.87 Å and 2 K at 2.88 Å"}, "shortest_distances_of_other_pairs_Å": {"K–Ta": 3.45, "Ba–Ta": 3.57, "K–Ba": 3.87}, "lowest_mixture_of_other_formulas": [{"formula": "K2BaTa2O7", "space_group": "I4/mmm", "share_of_atoms": 0.686, "formation_energy_eV_per_atom": -2.992, "structure_is_from": "OQMD"}, {"formula": "KBa3TaO6", "space_group": "R-3c", "share_of_atoms": 0.314, "formation_energy_eV_per_atom": -2.939, "structure_is_by_analogy": true}], "energy_above_that_mixture_meV_per_atom": -5}, "structure": {"cell": {"a": 4.019, "c": 13.487}, "sites": [["K", "2a", 0, 0, 0], ["Ba", "2a", 0, 0, 0.305], ["Ta", "2a", 0, 0, 0.6453], ["O", "2a", 0, 0, 0.504], ["O", "2a", 0, 0, 0.7964], ["O", "4b", 0, 0.5, 0.1531]], "relaxed_in": "r²SCAN", "before_relaxation": {"source": "a calculated one from the Alexandria database", "space_group": "I4mm", "cell": {"a": 4.059, "c": 13.655}, "sites": [["K", "2a", 0, 0, 0], ["Ba", "2a", 0, 0, 0.3049], ["Ta", "2a", 0, 0, 0.6457], ["O", "2a", 0, 0, 0.5049], ["O", "2a", 0, 0, 0.7969], ["O", "4b", 0, 0.5, 0.1537]]}}, "notes_on_the_results": {"notes": ["Through its 9 O, Ba shares faces with 4 Ba and 4 Ta, and corners with 4 Ba and 1 Ta. Through its 6 O, Ta shares faces with 4 Ba, and corners with 1 Ba and 4 Ta (Ta–O–Ta 174°). That count leaves out K.", "The relaxed crystal is itself among the listed phases, one from Alexandria.", "No moments survive from a start with parallel spins.", "The band gap is indirect, from the zone-boundary point k = (0.5, 0.5, 0) to Γ. The least direct gap lies at the zone-boundary point k = (0, 0, 1). Here k is in the reciprocal axes of the conventional cell."]}, "run_times": {"relaxation_and_ground_state": ["The learned potential PET-MAD, first guess at the structure, which DFT may not use (7 atoms): 17 s on 4 vCPUs (AMD EPYC).", "r²SCAN single point, 3 runs (7 atoms): from 6 s (75 k-points) to 12 s (400 k-points) on 4 vCPUs (Intel Xeon), summing to 27 s.", "r²SCAN relaxation (7 atoms, 100 k-points, 5 steps): 13 s on 4 vCPUs (Intel Xeon).", "r²SCAN single point with band energies, 2 runs (7 atoms, 100 k-points): 8 s (bands at 10 k-points) and 11 s (bands at 60 k-points) on 4 vCPUs (Intel Xeon).", "r²SCAN+SOC single point with band energies (7 atoms, 75 k-points, bands at 9 k-points): 11 s on 4 vCPUs (Intel Xeon).", "Together these used 5.8 vCPU-minutes."]}}